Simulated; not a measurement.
{"series": "Ions by the loss of H from POₙH, in the gas", "what_changes": "the number of O ligands, n", "about": "These values are gathered from the members' own records, and the series may have further members that aren't given here. A pair of members is compared in the methods that have both. The methods disagree on it if two put it in opposite orders, each by more than any stated margin, and it's otherwise too close to tell if one is within that margin. Signs are counted likewise. A percentage is null where the mean size is within the margin. Agreement between methods doesn't show that they're right.", "quantities": [{"quantity": "the threshold at 0 K of dissociative attachment, with the electron on what is lost, in eV", "methods_and_checks": ["A threshold is the least energy that an electron has to bring for the parts at rest, with no barrier or resonance calculated, and a negative one means that the step gives out energy. Single points in PySCF, in a triple-zeta basis with diffuse functions (quadruple zeta for CCSD(T)), on ωB97X-D3(BJ) structures, with a shared spin–orbit shift and, unless the value is vertical, zero-point energy. A member may never have been made. Each ion has the lowest form that any start reached. Other isomers weren't searched for, and may lie lower. Thresholds of attachment aren't checked against measurements."], "members": [{"member": "e⁻ + PH → P + H⁻", "ωB97M-V": 2.34, "PBE0-D3(BJ)": 2.47, "r²SCAN-D4": 2.43, "B2GP-PLYP-D3(BJ)": 2.48, "CCSD(T)": 2.26}, {"member": "e⁻ + P(O)H → PO + H⁻", "ωB97M-V": 2.05, "PBE0-D3(BJ)": 2.1, "r²SCAN-D4": 2.01, "B2GP-PLYP-D3(BJ)": 2.17, "CCSD(T)": 2.07}, {"member": "e⁻ + PO2H → PO2 + H⁻", "ωB97M-V": 2.66, "PBE0-D3(BJ)": 2.72, "r²SCAN-D4": 2.57, "B2GP-PLYP-D3(BJ)": 2.83, "CCSD(T)": 2.72}], "agreement": {"margin": 0.05, "all methods": {"on_each_member's_sign": {"agree": 3, "disagree": 0}, "on_each_pair's_order": {"agree": 3, "disagree": 0}}, "PBE0-D3(BJ) against ωB97M-V": {"on_each_member's_sign": {"agree": 3, "disagree": 0}, "on_each_pair's_order": {"agree": 3, "disagree": 0}, "mean_difference": 0.08, "mean_absolute_difference_as_percent_of_the_mean_size": 3.4, "mean_absolute_difference_in_changes_between_members_as_percent_of_their_mean_size": 13.1}, "r²SCAN-D4 against ωB97M-V": {"on_each_member's_sign": {"agree": 3, "disagree": 0}, "on_each_pair's_order": {"agree": 3, "disagree": 0}, "mean_difference": -0.0133, "mean_absolute_difference_as_percent_of_the_mean_size": 3.1, "mean_absolute_difference_in_changes_between_members_as_percent_of_their_mean_size": 29.5}, "B2GP-PLYP-D3(BJ) against ωB97M-V": {"on_each_member's_sign": {"agree": 3, "disagree": 0}, "on_each_pair's_order": {"agree": 3, "disagree": 0}, "mean_difference": 0.143, "mean_absolute_difference_as_percent_of_the_mean_size": 6.1, "mean_absolute_difference_in_changes_between_members_as_percent_of_their_mean_size": 8.2}, "CCSD(T) against ωB97M-V": {"on_each_member's_sign": {"agree": 3, "disagree": 0}, "on_each_pair's_order": {"agree": 3, "disagree": 0}, "mean_difference": 0.0, "mean_absolute_difference_as_percent_of_the_mean_size": 2.3, "mean_absolute_difference_in_changes_between_members_as_percent_of_their_mean_size": 23.0}}}, {"quantity": "the threshold at 0 K of dissociative ionisation, in eV", "methods_and_checks": ["A threshold is the least energy that an electron has to bring for the parts at rest, with no barrier or resonance calculated, and a negative one means that the step gives out energy. Single points in PySCF, in a triple-zeta basis with diffuse functions (quadruple zeta for CCSD(T)), on ωB97X-D3(BJ) structures, with a shared spin–orbit shift and, unless the value is vertical, zero-point energy. A member may never have been made. Each ion has the lowest form that any start reached. Other isomers weren't searched for, and may lie lower. The check that follows covers only the members that are marked as within it. On 16 measured thresholds of dissociative ionisation (of halomethanes, three hydrides and three carbonyls), ωB97M-V is off by a mean of 0.25 eV (2.1%), which passes the limit of 3% that was set beforehand, as do its trends."], "members": [{"member": "e⁻ + PH → P⁺ + H + 2 e⁻", "ωB97M-V": 13.35, "PBE0-D3(BJ)": 13.57, "r²SCAN-D4": 13.72, "B2GP-PLYP-D3(BJ)": 13.33, "CCSD(T)": 13.47}, {"member": "e⁻ + P(O)H → PO⁺ + H + 2 e⁻", "ωB97M-V": 11.11, "PBE0-D3(BJ)": 11.29, "r²SCAN-D4": 11.3, "B2GP-PLYP-D3(BJ)": 11.06, "CCSD(T)": 11.15}, {"member": "e⁻ + PO2H → PO2⁺ + H + 2 e⁻", "ωB97M-V": 14.22, "PBE0-D3(BJ)": 14.23, "r²SCAN-D4": 14.13, "B2GP-PLYP-D3(BJ)": 14.07, "CCSD(T)": 14.14}], "agreement": {"margin": 0.05, "all methods": {"on_each_member's_sign": {"agree": 3, "disagree": 0}, "on_each_pair's_order": {"agree": 3, "disagree": 0}}, "PBE0-D3(BJ) against ωB97M-V": {"on_each_member's_sign": {"agree": 3, "disagree": 0}, "on_each_pair's_order": {"agree": 3, "disagree": 0}, "mean_difference": 0.137, "mean_absolute_difference_as_percent_of_the_mean_size": 1.1, "mean_absolute_difference_in_changes_between_members_as_percent_of_their_mean_size": 6.8}, "r²SCAN-D4 against ωB97M-V": {"on_each_member's_sign": {"agree": 3, "disagree": 0}, "on_each_pair's_order": {"agree": 3, "disagree": 0}, "mean_difference": 0.157, "mean_absolute_difference_as_percent_of_the_mean_size": 1.7, "mean_absolute_difference_in_changes_between_members_as_percent_of_their_mean_size": 14.8}, "B2GP-PLYP-D3(BJ) against ωB97M-V": {"on_each_member's_sign": {"agree": 3, "disagree": 0}, "on_each_pair's_order": {"agree": 3, "disagree": 0}, "mean_difference": -0.0733, "mean_absolute_difference_as_percent_of_the_mean_size": 0.6, "mean_absolute_difference_in_changes_between_members_as_percent_of_their_mean_size": 4.2}, "CCSD(T) against ωB97M-V": {"on_each_member's_sign": {"agree": 3, "disagree": 0}, "on_each_pair's_order": {"agree": 3, "disagree": 0}, "mean_difference": 0.0267, "mean_absolute_difference_as_percent_of_the_mean_size": 0.6, "mean_absolute_difference_in_changes_between_members_as_percent_of_their_mean_size": 6.4}}}, {"quantity": "the threshold at 0 K of dissociative attachment, with the electron on what remains, in eV", "methods_and_checks": ["A threshold is the least energy that an electron has to bring for the parts at rest, with no barrier or resonance calculated, and a negative one means that the step gives out energy. Single points in PySCF, in a triple-zeta basis with diffuse functions (quadruple zeta for CCSD(T)), on ωB97X-D3(BJ) structures, with a shared spin–orbit shift and, unless the value is vertical, zero-point energy. A member may never have been made. Each ion has the lowest form that any start reached. Other isomers weren't searched for, and may lie lower. Thresholds of attachment aren't checked against measurements."], "members": [{"member": "e⁻ + PH → P⁻ + H", "ωB97M-V": 2.32, "PBE0-D3(BJ)": 2.29, "r²SCAN-D4": 2.34, "B2GP-PLYP-D3(BJ)": 2.33, "CCSD(T)": 2.31}, {"member": "e⁻ + P(O)H → PO⁻ + H", "ωB97M-V": 1.76, "PBE0-D3(BJ)": 1.44, "r²SCAN-D4": 1.38, "B2GP-PLYP-D3(BJ)": 1.62, "CCSD(T)": 1.73}, {"member": "e⁻ + PO2H → PO2⁻ + H", "ωB97M-V": -0.01, "PBE0-D3(BJ)": 0.07, "r²SCAN-D4": 0.15, "B2GP-PLYP-D3(BJ)": 0.03, "CCSD(T)": 0.05}], "agreement": {"margin": 0.05, "all methods": {"on_each_member's_sign": {"agree": 2, "disagree": 0, "too_close_to_tell": 1}, "on_each_pair's_order": {"agree": 3, "disagree": 0}}, "PBE0-D3(BJ) against ωB97M-V": {"on_each_member's_sign": {"agree": 2, "disagree": 0, "too_close_to_tell": 1}, "on_each_pair's_order": {"agree": 3, "disagree": 0}, "mean_difference": -0.09, "mean_absolute_difference_as_percent_of_the_mean_size": 10.5, "mean_absolute_difference_in_changes_between_members_as_percent_of_their_mean_size": 17.2}, "r²SCAN-D4 against ωB97M-V": {"on_each_member's_sign": {"agree": 2, "disagree": 0, "too_close_to_tell": 1}, "on_each_pair's_order": {"agree": 3, "disagree": 0}, "mean_difference": -0.0667, "mean_absolute_difference_as_percent_of_the_mean_size": 13.7, "mean_absolute_difference_in_changes_between_members_as_percent_of_their_mean_size": 23.2}, "B2GP-PLYP-D3(BJ) against ωB97M-V": {"on_each_member's_sign": {"agree": 2, "disagree": 0, "too_close_to_tell": 1}, "on_each_pair's_order": {"agree": 3, "disagree": 0}, "mean_difference": -0.03, "mean_absolute_difference_as_percent_of_the_mean_size": 4.6, "mean_absolute_difference_in_changes_between_members_as_percent_of_their_mean_size": 7.7}, "CCSD(T) against ωB97M-V": {"on_each_member's_sign": {"agree": 2, "disagree": 0, "too_close_to_tell": 1}, "on_each_pair's_order": {"agree": 3, "disagree": 0}, "mean_difference": 0.00667, "mean_absolute_difference_as_percent_of_the_mean_size": 2.4, "mean_absolute_difference_in_changes_between_members_as_percent_of_their_mean_size": 3.9}}}]}